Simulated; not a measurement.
{"formula": "Fe2VS4", "space_group": "P-1", "property": "Bader charges", "method": {"name": "r²SCAN, with Bader's analysis of the density", "program": "our DFT code", "known_error": "In our tests on over 100 crystals, our DFT code's and VASP's mean charges of an element differed by 0.01 e in the median, and by about 0.3 e at most, in perchlorates, where our DFT code's match a calculation with all the electrons."}, "notes": ["Sites are numbered by element in the order of the structure's list, and are given only where an element's atoms differ by 0.05 e or more.", "A Bader charge is not an oxidation state: in a salt it's usually smaller, and in an alloy it also counts how the atoms share the space.", "Our own script averages the atoms' charges, and gives any maximum of the density on a bond between two like atoms of a non-metal or metalloid to those atoms.", "Electrons between the atoms, as in an electride, count as an atom's unless the density has a maximum there.", "The remaining notes are on the crystal's structure and ground state.", "Without a U, r²SCAN can turn an insulating sulfide or selenide with moments into a metal, as r²SCAN did GaV₄S₈ in our tests, though most such metals had no gap in HSE06 either.", "r²SCAN can give a metal moments that are too large, or that the real one lacks, and can choose the wrong order."], "structure": {"cell": {"a": 3.495, "b": 6.028, "c": 6.415, "alpha": 63.61, "beta": 74.92, "gamma": 88.85}, "sites": [["Fe", "2i", 0.3022, 0.3008, 0.4657], ["V", "1a", 0, 0, 0], ["S", "2i", 0.1024, 0.4453, 0.7661], ["S", "2i", 0.3722, 0.0286, 0.2647]], "relaxed_in": "r²SCAN", "starting_structure": "a guess, made by putting other elements into a known structure and scaling its cell"}, "values": {"mean_charges_e": {"Fe": 1.2, "V": 1.48, "S": -0.97}, "charges_of_unlike_sites_e": {"S1": -0.92, "S2": -1.02}, "mean_basin_volumes_Å3": {"Fe": 10.0, "V": 9.7, "S": 21.6}}, "ground_state": {"method": "r²SCAN", "program": "our DFT code", "energy_above_hull_meV_per_atom": 71, "magnetic_order": "antiferromagnetic"}, "notes_on_the_results": {"notes": ["The remaining notes are on the crystal's structure and ground state.", "The crystal's relaxation began in space group C2/m with 7 atoms in the primitive cell, and didn't keep that symmetry.", "Another structure of this formula, one from the Materials Project in space group Cm, lies 24 meV per atom below the crystal."]}, "run_times": {"this_property": ["Our DFT code, r²SCAN single point with Bader charges (14 atoms, 480 k-points, spin-polarised): 59 s on 16 vCPUs (AMD EPYC)."]}}